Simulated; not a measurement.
{"formula": "BaPt(CN)4·4H2O", "space_group": "C2/c", "property": "band gap under pressure", "method": {"name": "r²SCAN+rVV10, from cells of slightly less and more volume with the shape and atoms relaxed, at 0 K", "program": "dft", "known_error": "In our tests of r²SCAN on nine mostly stiff crystals without moments, the gap's dE/d ln V was on average 1.0 eV from the measured one and its dE/dP 7 meV per GPa, though a soft crystal's error per GPa can be many times that."}, "notes": ["The slopes leave out spin–orbit coupling, which can change them.", "The remaining notes are on the crystal's structure and ground state.", "In our tests on compounds of Rh, Ir, Pd, Pt or Au with oxygen or a halogen, the gap in r²SCAN+rVV10 was typically 30 to 50% narrower than HSE06's, which may itself be too wide.", "With spin–orbit coupling a gap in r²SCAN+rVV10 is usually too narrow, so it needn't be nearer the real one than the gap without."], "values": {"gap_slope_with_pressure_meV_per_GPa": -256, "gap_slope_with_log_volume_eV": 7.27, "least_direct_gap_slope_with_log_volume_eV": 7.27, "hydrostatic_bulk_modulus_GPa": 28.4}, "structure": {"cell": {"a": 12.199, "b": 13.808, "c": 6.329, "beta": 108.53}, "sites": [["Ba", "4e", 0, 0.3671, 0.25], ["Pt", "4a", 0, 0, 0], ["C", "8f", 0.0693, 0.1306, 0.0433], ["C", "8f", 0.1543, 0.0623, 0.5819], ["O", "8f", 0.097, 0.4531, 0.9442], ["O", "8f", 0.1383, 0.3107, 0.6825], ["N", "8f", 0.1066, 0.209, 0.0684], ["N", "8f", 0.2438, 0.1005, 0.6273], ["H", "8f", 0.1128, 0.406, 0.8405], ["H", "8f", 0.1256, 0.2605, 0.7803], ["H", "8f", 0.1716, 0.46, 0.0588], ["H", "8f", 0.2208, 0.3069, 0.7047]], "relaxed_in": "r²SCAN+rVV10", "starting_structure": "a calculated one from the Open Quantum Materials Database"}, "ground_state": {"method": "r²SCAN+rVV10", "program": "dft", "energy_above_hull_meV_per_atom": 151, "band_gap_eV": 1.36, "band_gap_with_spin_orbit_eV": 1.25, "magnetic_order": "none"}, "notes_on_the_results": {"notes": ["With 2% less and more volume (steps of 0.02 in ln V), and the shape and atoms relaxed, the pressure changes by +0.61 and −0.53 GPa, which is a bulk modulus of 28.4 GPa. Each 1% of volume changes a by 0.31%, b by 0.20% and c by 0.59%, and the angles too.", "The r²SCAN+rVV10 gap changes by −147 meV when squeezed and by +143 meV when stretched, so dE/d ln V is 7.27 eV and dE/dP is −256.3 meV per GPa.", "The gap stays direct, so the least direct gap has nearly the same slope."]}, "run_times": {"this_property": ["r²SCAN+rVV10 relaxation in a fixed cell, 9 runs (44 atoms, 80 k-points): from 26 s (3 steps) to 51 s (6 steps) on 16 vCPUs (AMD EPYC), summing to 5.3 min.", "r²SCAN+rVV10 single point with band energies, 3 runs (44 atoms, 24 k-points, bands at 50 k-points): 13 to 20 s each on 16 vCPUs (AMD EPYC), summing to 52 s.", "Together these used 98 vCPU-minutes."]}}